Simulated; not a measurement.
{"formula": "La3RhZn", "space_group": "Fmmm", "property": "Bader charges", "method": {"name": "r²SCAN, with Bader's analysis of the density", "program": "our DFT code", "known_error": "In our tests on over 100 crystals, our DFT code's and VASP's mean charges of an element differed by 0.01 e in the median, and by about 0.3 e at most, in perchlorates, where our DFT code's match a calculation with all the electrons."}, "notes": ["Sites are numbered by element in the order of the structure's list, and are given only where an element's atoms differ by 0.05 e or more.", "A Bader charge is not an oxidation state: in a salt it's usually smaller, and in an alloy it also counts how the atoms share the space.", "Our own script averages the atoms' charges, and gives any maximum of the density on a bond between two like atoms of a non-metal or metalloid to those atoms.", "Electrons between the atoms, as in an electride, count as an atom's unless the density has a maximum there."], "caution": "The crystal's structure or ground state is in some doubt; see the notes after the results.", "values": {"mean_charges_e": {"La": 0.97, "Rh": -1.69, "Zn": -1.22}, "charges_of_unlike_sites_e": {"La1": 1.1, "La2": 0.9}, "mean_basin_volumes_Å3": {"La": 25.9, "Rh": 27.6, "Zn": 27.9}}, "structure": {"cell": {"a": 6.663, "b": 9.656, "c": 16.564}, "sites": [["La", "8i", 0, 0, 0.2013], ["La", "16m", 0, 0.1932, 0.403], ["Rh", "8f", 0.25, 0.25, 0.25], ["Zn", "8g", 0.1846, 0, 0]], "relaxed_in": "r²SCAN", "starting_structure": "a calculated one from the Alexandria database"}, "ground_state": {"method": "r²SCAN", "program": "our DFT code", "energy_above_hull_meV_per_atom": 47, "magnetic_order": "ferromagnetic", "kind_of_order_is_decided_in_this_method": false}, "notes_on_the_results": {"notes": ["The remaining notes are on the crystal's structure and ground state.", "DFT often gives a metal weak moments that the real one lacks, so this one's may not be real."]}, "run_times": {"this_property": ["Our DFT code, r²SCAN single point with Bader charges (10 atoms, 300 k-points, spin-polarised): 66 s on 16 vCPUs (AMD EPYC)."]}}